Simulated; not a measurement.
{"formula": "Pb2PdCl6", "space_group": "P2_1/c", "property": "Seebeck coefficient against doping and temperature", "of": {"carriers": "electrons"}, "method": {"name": "Boltzmann equation at a constant relaxation time, on HSE06's bands with spin–orbit coupling, as our own script fitted them to its levels and r²SCAN's", "program": "The DFT code and BoltzTraP2 26.3.1", "known_error": "In our only tests with gaps over 1 eV in r²SCAN, on three oxides and TiCoSb, whose gaps reach 2.2 eV, it fell short of all 14 measured coefficients, typically by a third. Our checks add no k-points between the lines that a note describes, so a value can occasionally be off by several times what they show, above all where many bands cross near an edge, as in a supercell."}, "notes": ["Each mass is that of one parabolic band with as many electrons and the same conductivity or Seebeck coefficient.", "The values without an axis are for grains of all orientations side by side. In so low a symmetry the axes are the conductivity's principal ones, which are found anew at each doping and temperature.", "While one sign of carrier conducts, the coefficient depends on how the relaxation time changes with energy, and not on its length. The second set of values has scattering in proportion to the density of states, which in doped crystals missed measurements by more, nearly always falling short, and sometimes had the wrong sign.", "The highest power factor is sought among the dopings of 10¹⁷ to 10²¹ per cm³ that give the coefficient the carriers' own sign, and leave the Fermi level within 0.5 eV of the gap.", "Doping only moves the Fermi level in the static crystal's bands, which is crude at 10²¹ per cm³. Phonon drag and polarons are left out, and whether the crystal can be so doped or so heated isn't calculated.", "The remaining notes are on the crystal's structure and ground state.", "In our tests on compounds of Rh, Ir, Pd, Pt or Au with oxygen or a halogen, the gap in r²SCAN+rVV10 was typically 30 to 50% narrower than HSE06's, which may itself be too wide."], "caution": "Some of these results are doubtful; see the notes after them.", "values": {"net_doping_per_cm3": [1e+18, 1e+19, 1e+20, 1e+21], "seebeck_coefficient_microvolt_per_K": {"300 K": [-727, -528, -331, -138], "600 K": [-764, -566, -367, -163], "900 K": [-774, -575, -376, -170]}, "seebeck_coefficient_with_scattering_by_density_of_states_microvolt_per_K": {"300 K": [-670, -472, -275, -91], "600 K": [-741, -542, -344, -145], "900 K": [-763, -564, -366, -162]}, "seebeck_coefficient_by_axis_microvolt_per_K": {"best conducting": {"300 K": [-738, -540, -342, -148], "600 K": [-771, -572, -373, -169], "900 K": [-778, -579, -380, -174]}, "second": {"300 K": [-728, -530, -332, -140], "600 K": [-765, -567, -368, -163], "900 K": [-774, -575, -376, -170]}, "third": {"300 K": [-694, -495, -297, -99], "600 K": [-738, -540, -341, -136], "900 K": [-754, -556, -357, -150]}}, "conductivity_over_relaxation_time_1e18_per_ohm_m_s": {"300 K": [0.005, 0.05, 0.49, 4.0], "600 K": [0.0026, 0.026, 0.26, 2.2], "900 K": [0.0018, 0.018, 0.17, 1.5]}, "conductivity_over_relaxation_time_by_axis_1e18_per_ohm_m_s": {"best conducting": {"300 K": [0.0069, 0.068, 0.67, 5.7], "600 K": [0.0039, 0.039, 0.38, 3.4], "900 K": [0.0027, 0.027, 0.26, 2.4]}, "second": {"300 K": [0.0056, 0.056, 0.55, 4.5], "600 K": [0.003, 0.03, 0.29, 2.6], "900 K": [0.002, 0.02, 0.2, 1.7]}, "third": {"300 K": [0.0025, 0.025, 0.24, 1.7], "600 K": [0.001, 0.01, 0.1, 0.81], "900 K": [0.00063, 0.0063, 0.062, 0.51]}}, "fermi_level_above_the_conduction_band_bottom_eV": {"300 K": [-0.17, -0.11, -0.05, 0.02], "600 K": [-0.39, -0.27, -0.15, -0.02], "900 K": [-0.62, -0.44, -0.26, -0.07]}, "conductivity_mass_in_electron_masses": {"300 K": [5.6, 5.7, 5.8, 7.1], "600 K": [11, 11, 11, 13], "900 K": [16, 16, 16, 18]}, "seebeck_mass_in_electron_masses": {"300 K": [6.1, 6.1, 6.1, 5.4], "600 K": [4.1, 4.1, 4.0, 3.4], "900 K": [2.9, 2.9, 2.9, 2.4]}, "highest_power_factor_over_relaxation_time_1e10_W_per_m_K2_s": {"300 K": 8.4, "600 K": 6.3, "900 K": 4.6}, "doping_at_that_power_factor_per_cm3": {"300 K": 5e+20, "600 K": 7e+20, "900 K": 7e+20}, "seebeck_coefficient_at_that_power_factor_microvolt_per_K": {"300 K": -192, "600 K": -201, "900 K": -206}, "gap_of_these_bands_eV": 2.83}, "structure": {"cell": {"a": 8.964, "b": 6.192, "c": 8.146, "beta": 90.85}, "sites": [["Pb", "4e", 0.2785, 0.0508, 0.6208], ["Pd", "2a", 0, 0, 0], ["Cl", "4e", 0.0487, 0.1923, 0.3483], ["Cl", "4e", 0.2457, 0.6106, 0.4717], ["Cl", "4e", 0.4385, 0.1369, 0.3282]], "relaxed_in": "r²SCAN+rVV10", "starting_structure": "a calculated one from the Materials Project"}, "ground_state": {"method": "r²SCAN+rVV10", "program": "dft", "energy_above_hull_meV_per_atom": 4, "magnetic_order": "none"}, "notes_on_the_results": {"notes": ["The electrons are so heavy that they may hop rather than move in bands, which the calculation assumes.", "The bands are r²SCAN's, corrected by a fit to HSE06's own levels at 36 k-points. Near the edges the fit misses a point that is left out of it by about 8 meV, on average.", "The bands have a gap of 2.83 eV, against a gap of 1.56 eV in r²SCAN with spin–orbit coupling.", "Within 0.3 eV of their bottom, the conduction bands have minima at the zone-boundary point k = (0.5, 0.5, 0) (one valley, shared by 2 bands) and at the zone-boundary point k = (0.5, 0, −0.5) (one valley, 0.05 eV higher). Here k is in the reciprocal axes of the conventional cell. Valleys with a barrier of under 15 meV between them count as one. Where two bands cross, the interpolation can make the crossing look like a valley.", "The sums count the calculated bands' states within 1.2 eV of the band edges, with BoltzTraP2's limit on the Fermi function's argument (fd._FD_XMAX) set to 60. For the second set, our script finds the mean squared velocity at each energy in bins of 0.005 meV, on up to eight randomly shifted k-meshes.", "BoltzTraP2 interpolated the bands from 346 k-points that symmetry leaves distinct, and misses further points near the edges by about 1 meV. The crystal's lattice planes lie up to 9.0 Å apart, so each k-point near a band edge was put on a line of 12 across the zone, at right angles to those planes. As a check, the sums were repeated with lines of half as many, and with a Fourier series that is smoother from one line to the next, each time with other random shifts. That changes the given tables of Seebeck coefficients and conductivities by 2% or less, with a coefficient's size taken as at least 86 μV/K and at most 500."]}, "run_times": {"this_property": ["r²SCAN single point (18 atoms, 24 k-points): 14 s on 4 vCPUs (AMD EPYC).", "r²SCAN single point (18 atoms, 90 k-points): 10 s on 16 vCPUs (AMD EPYC).", "r²SCAN single point with band energies, 2 runs (18 atoms, 24 k-points): 13 s (bands at 45 k-points) and 15 s (bands at 74 k-points) on 16 vCPUs (AMD EPYC).", "r²SCAN+SOC single point with band energies, 5 runs (18 atoms, 24 k-points): from 13 s (bands at 8 k-points) to 3.6 min (bands at 85 k-points) on 16 vCPUs, summing to 8.0 min.", "Gaussian-process model of a hybrid's correction to the bands, 3 runs: 1 s each on 4 vCPUs (AMD EPYC), summing to 3 s.", "HSE06+SOC single point with band energies, 4 runs (18 atoms, 12 k-points, light settings): from 67 s (bands at 9 k-points) to 2.7 min (bands at 6 k-points) on 32 vCPUs, summing to 8.3 min.", "r²SCAN+SOC single point with band energies, 3 runs (18 atoms, 24 k-points): from 2.6 min (bands at 79 k-points) to 3.3 min (bands at 78 k-points) on 16 vCPUs (Intel Xeon), summing to 8.7 min.", "BoltzTraP2, band interpolation and Boltzmann transport, 3 runs (18 atoms, 13 bands): from 10 s (178 irreducible k-points) to 14 s (346 irreducible k-points) on 4 vCPUs (AMD EPYC), summing to 36 s.", "BoltzTraP2, band interpolation and search for valleys (18 atoms, 13 bands, 117 irreducible k-points): 1 s on 4 vCPUs (AMD EPYC).", "Together these used 9.1 vCPU-hours."]}}